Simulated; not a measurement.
{"formula": "Ba2MgTe3", "space_group": "Pnma", "property": "band gap", "method": {"name": "HSE06, without phonons or spin–orbit coupling, but for the values that name the coupling", "program": "dft", "known_error": "In our tests on 150 semiconductors to which it gave 1 to 4 eV, HSE06 missed the measured gap by 0.3 eV on average, and was up to about 1 eV too narrow in ionic ones."}, "notes": ["The change that spin–orbit coupling makes to the gap is from HSE06 made self-consistent with it.", "HSE06's band edges weren't searched for again with the coupling, so its gap with that may really be narrower.", "In our tests on 16 gaps under 4 eV, HSE06 with the coupling was 0.2 eV narrower than measured on average, and it can be 1 eV narrower in an ionic crystal."], "caution": "The crystal's structure or ground state is in some doubt; see the notes after the results.", "structure": {"cell": {"a": 9.81, "b": 4.764, "c": 19.089}, "sites": [["Ba", "4c", 0.0759, 0.25, 0.2131], ["Ba", "4c", 0.2419, 0.25, 0.9588], ["Mg", "4c", 0.1282, 0.25, 0.6343], ["Te", "4c", 0.0085, 0.25, 0.4021], ["Te", "4c", 0.189, 0.25, 0.7762], ["Te", "4c", 0.3822, 0.25, 0.5721]], "relaxed_in": "r²SCAN+rVV10", "starting_structure": "a calculated one from the Alexandria database"}, "values": {"band_gap_eV": 2.24, "gap_type": "direct", "valence_top_at": "Γ", "conduction_bottom_at": "Γ", "least_direct_gap_eV": 2.24, "band_gap_with_spin_orbit_eV": 1.98, "least_direct_gap_with_spin_orbit_eV": 1.98}, "ground_state": {"method": "r²SCAN+rVV10", "program": "dft", "energy_above_hull_meV_per_atom": 0, "band_gap_eV": 1.88, "band_gap_with_spin_orbit_eV": 1.65, "magnetic_order": "none"}, "notes_on_the_results": {"notes": ["The remaining notes are on the crystal's structure and ground state.", "The ground state's band edges weren't searched for again with spin–orbit coupling, so its gap with that may be too wide."]}, "run_times": {"this_property": ["HSE06 single point with band energies (24 atoms, 8 k-points, bands at 3 k-points): 38 s on 32 vCPUs (AMD EPYC).", "HSE06 single point (24 atoms, 6 k-points): 18 s on 32 vCPUs (AMD EPYC).", "HSE06+SOC single point (24 atoms, 6 k-points): 96 s on 32 vCPUs (AMD EPYC).", "Together these used 81 vCPU-minutes."]}}